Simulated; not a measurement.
{"formula": "Pd8Te", "space_group": "I4/mmm", "property": "dilute substitutional solute", "of": {"solute": "Cu"}, "method": {"name": "r²SCAN supercell, relaxed in a fixed cell and corrected for its strain", "program": "dft", "known_error": "In pure non-magnetic metals, plain r²SCAN missed 22 measured heats of solution by 0.13 eV on average and up to 0.5, 32 changes of volume by 0.6 Å³ and up to 3.8, with transition metals' the worst, and 18 bindings with a vacancy by 0.07 eV and up to 0.2, and all three heats at saturation were 0.3 to 0.7 eV too high; no compound was checked."}, "notes": ["One atom of Cu took the place of one of Te or Pd in a supercell of 54 atoms that repeats every 9.3 Å, and the atoms were relaxed in the fixed cell. Each of three unlike sites was calculated.", "An element's sites are numbered in the order in which the structure lists them.", "The values leave out spin–orbit coupling."], "values": {"replaces": "Te", "heat_of_solution_from_its_element_eV": -0.29, "chemical_potential_of_the_replaced_atom_for_that_heat_from_its_element_eV": -1.25, "heat_of_solution_at_saturation_eV": -0.04, "change_of_volume_Å3_per_solute_atom": -8.7}, "structure": {"cell": {"a": 8.32, "c": 4.049}, "sites": [["Pd", "8h", 0.3314, 0.3314, 0], ["Pd", "8i", 0.3343, 0, 0], ["Te", "2a", 0, 0, 0]], "relaxed_in": "r²SCAN", "starting_structure": "a calculated one from the Alexandria database"}, "ground_state": {"method": "r²SCAN", "program": "dft", "energy_above_hull_meV_per_atom": 12, "magnetic_order": "none"}, "notes_on_the_results": {"notes": ["Its heat of solution on Te is −0.29 eV, counted from fcc Cu (space group Fm-3m), so dissolving it gives off heat. That is for the growth of the host that favours the solute most, with a chemical potential, counted from the element at 0 K, of −1.25 eV for Te, in equilibrium with elemental Pd and solid Pd₅Te (structure by analogy). The heat would be −0.09 eV on Pd1 and −0.04 eV on Pd2, in the growth that favours each. At saturation the heat on Te is −0.04 eV, with chemical potentials, counted from the elements at 0 K, of −0.25 eV for Cu and −1.25 eV for Te, in equilibrium with elemental Pd, solid Pd₅Te (structure by analogy) and solid PdCu from the Materials Project. That heat depends on how stable solid Pd₅Te really is, for which only a predicted structure was used. With little or no cost even then, it may dissolve far beyond the dilute limit, or form a compound that isn't listed.", "With the Cu on Te, relaxing moves the nearest atoms: 12 Pd by 0.05 Å inwards on average. The Cu stays on the site, and as nearest neighbours has 12 Pd at 2.77 Å. By the cell's stress and the host's bulk modulus, each atom of Cu would shrink the crystal by 8.7 Å³, or 56% of a mean atom's volume. For the fixed cell's strain, 0.03 eV has been taken off its energy there. The Cu has next to no moment.", "On Pd1 the Cu would change the volume by −2.4 Å³, and has 10 Pd at 2.63 to 2.80 Å and 2 Te at 3.03 Å. On Pd2 it would change the volume by −2.3 Å³, and has 11 Pd at 2.64 to 2.82 Å and 1 Te at 2.98 Å.", "No site between the atoms was calculated. Each cell was relaxed again after the Cu had been pushed 0.3 Å off its place, so that no symmetry could hold it. That gained no more than 0.02 eV. A lower form may still have been missed. Zero-point motion and the entropy of vibrations are left out."]}, "run_times": {"this_property": ["Choice of a supercell: 2 s on 16 vCPUs (AMD EPYC).", "r²SCAN single point (9 atoms, 1,050 k-points): 77 s on 4 vCPUs (AMD EPYC 9R45).", "r²SCAN single point, 8 runs: from 61 s (9 atoms, 1,050 k-points) to 8.4 min (54 atoms, 175 k-points) on 16 vCPUs (Intel Xeon), summing to 23 min.", "r²SCAN relaxation in a fixed cell, 9 runs (54 atoms, 24 k-points): from 25 s (4 steps) to 2.0 min (5 steps) on 16 vCPUs (Intel Xeon), summing to 13 min.", "Together these used 9.6 vCPU-hours.", "Its runs, timed or not, include those on the perfect crystal, but not any shared ones behind its elements' energies and its competing phases."]}}